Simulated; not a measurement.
{"formula": "Pt2RhSe6", "space_group": "C2/m", "property": "Bader charges", "method": {"name": "r²SCAN+rVV10, with Bader's analysis of the density", "program": "our DFT code", "known_error": "In our tests on over 100 crystals, our DFT code's and VASP's mean charges of an element differed by 0.01 e in the median, and by about 0.3 e at most, in perchlorates, where our DFT code's match a calculation with all the electrons."}, "notes": ["Sites are numbered by element in the order of the structure's list, and are given only where an element's atoms differ by 0.05 e or more.", "A Bader charge is not an oxidation state: in a salt it's usually smaller, and in an alloy it also counts how the atoms share the space.", "Our own script averages the atoms' charges, and gives any maximum of the density on a bond between two like atoms of a non-metal or metalloid to those atoms.", "Electrons between the atoms, as in an electride, count as an atom's unless the density has a maximum there.", "The values leave out spin–orbit coupling."], "caution": "The crystal's structure or ground state is in some doubt; see the notes after the results.", "structure": {"cell": {"a": 11.959, "b": 3.717, "c": 8.178, "beta": 95.15}, "sites": [["Pt", "4i", 0.3333, 0, 0.6678], ["Rh", "2a", 0, 0, 0], ["Se", "4i", -0.0254, 0, 0.6967], ["Se", "4i", 0.3078, 0, 0.3573], ["Se", "4i", 0.3613, 0, 0.9757]], "relaxed_in": "r²SCAN+rVV10", "starting_structure": "a calculated one from the Alexandria database"}, "values": {"mean_charges_e": {"Pt": 0.14, "Rh": 0.31, "Se": -0.1}, "charges_of_unlike_sites_e": {"Se1": -0.1, "Se2": -0.06, "Se3": -0.13}, "mean_basin_volumes_Å3": {"Pt": 17.9, "Rh": 15.5, "Se": 21.6}}, "ground_state": {"method": "r²SCAN+rVV10", "program": "our DFT code", "energy_above_hull_meV_per_atom": 8, "magnetic_order": "none"}, "notes_on_the_results": {"notes": ["The remaining notes are on the crystal's structure and ground state.", "The crystal's relaxation moved far from the starting structure."]}, "run_times": {"this_property": ["Our DFT code, r²SCAN+rVV10 single point with Bader charges (9 atoms, 540 k-points): 20 s on 16 vCPUs (AMD EPYC)."]}}